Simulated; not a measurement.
{"series": "GaN with n Sc on cation sites, in a cell of 48 formula units, with the dopants filling whole columns along c, stress-free", "what_changes": "the number n", "about": "These values are gathered from the members' own records, and the series may have further members that aren't given here. A pair of members is compared in the methods that have both. The methods disagree on it if two put it in opposite orders, each by more than any stated margin, and it's otherwise too close to tell if one is within that margin. Signs are counted likewise. A percentage is null where the mean size is within the margin. Agreement between methods doesn't show that they're right.", "quantities": [{"quantity": "the rock salt phase's energy over the wurtzite phase's, in meV per formula unit", "methods_and_checks": ["DFT, from structures that the learned potential PET-MAD proposed. Each semilocal functional has its own relaxations, and any other method is a single point on those of r²SCAN+rVV10. Rock salt's cations are always quasi-random. The nearest checks against measurements follow, for r²SCAN+rVV10. The dopant's share past which rock salt is lower than wurtzite, against where it first appears in films: 33% off on 4 values (mark 25%). This missed our marks. It's 49% against 35 to 40% in AlScN, 37% against 58% in ZnMgO, and 19% against 30% in AlCrN."], "members": [{"member": "n = 0 (Ga48N48)", "r²SCAN+rVV10": 891.3, "r²SCAN": 947.1, "PBEsol": 860.5, "LDA": 880.6, "HSE06": 955.1, "RPA@r²SCAN": 882.7}, {"member": "n = 8 (Ga40Sc8N48)", "r²SCAN+rVV10": 610.6, "r²SCAN": 666.8, "PBEsol": 580.9, "LDA": 585.2, "HSE06": 675.5}, {"member": "n = 12 (Ga36Sc12N48)", "r²SCAN+rVV10": 481.6, "r²SCAN": 538.0, "PBEsol": 455.4, "LDA": 452.6, "HSE06": 545.8}, {"member": "n = 16 (Ga32Sc16N48)", "r²SCAN+rVV10": 364.4, "r²SCAN": 420.9, "PBEsol": 340.8, "LDA": 331.6, "HSE06": 427.0}, {"member": "n = 20 (Ga28Sc20N48)", "r²SCAN+rVV10": 258.8, "r²SCAN": 315.0, "PBEsol": 237.4, "LDA": 222.7, "HSE06": 318.8}, {"member": "n = 24 (Ga24Sc24N48)", "r²SCAN+rVV10": 142.0, "r²SCAN": 198.2, "PBEsol": 124.7, "LDA": 103.8, "HSE06": 200.5}], "agreement": {"margin": 2.0, "all methods": {"on_each_member's_sign": {"agree": 6, "disagree": 0}, "on_each_pair's_order": {"agree": 15, "disagree": 0}}, "r²SCAN against r²SCAN+rVV10": {"on_each_member's_sign": {"agree": 6, "disagree": 0}, "on_each_pair's_order": {"agree": 15, "disagree": 0}, "mean_difference": 56.2, "mean_absolute_difference_as_percent_of_the_mean_size": 12.3, "mean_absolute_difference_in_changes_between_members_as_percent_of_their_mean_size": 0.1}, "PBEsol against r²SCAN+rVV10": {"on_each_member's_sign": {"agree": 6, "disagree": 0}, "on_each_pair's_order": {"agree": 15, "disagree": 0}, "mean_difference": -24.8, "mean_absolute_difference_as_percent_of_the_mean_size": 5.4, "mean_absolute_difference_in_changes_between_members_as_percent_of_their_mean_size": 1.9}, "LDA against r²SCAN+rVV10": {"on_each_member's_sign": {"agree": 6, "disagree": 0}, "on_each_pair's_order": {"agree": 15, "disagree": 0}, "mean_difference": -28.7, "mean_absolute_difference_as_percent_of_the_mean_size": 6.3, "mean_absolute_difference_in_changes_between_members_as_percent_of_their_mean_size": 3.5}, "HSE06 against r²SCAN+rVV10": {"on_each_member's_sign": {"agree": 6, "disagree": 0}, "on_each_pair's_order": {"agree": 15, "disagree": 0}, "mean_difference": 62.3, "mean_absolute_difference_as_percent_of_the_mean_size": 13.6, "mean_absolute_difference_in_changes_between_members_as_percent_of_their_mean_size": 0.9}}}, {"quantity": "the wurtzite phase's gap, in eV", "methods_and_checks": ["DFT, from structures that the learned potential PET-MAD proposed. Each semilocal functional has its own relaxations, and any other method is a single point on those of r²SCAN+rVV10. The gap counts a defect's level. The nearest checks against measurements follow. The HSE06 gap, against AlScN, AlBN, AlYN and ZnMgO films: 12% off on 13 values (mark 10%); the changes are 39% off; 7 of 8 go the right way. This missed our marks."], "members": [{"member": "n = 0 (Ga48N48)", "r²SCAN+rVV10": 2.37, "r²SCAN": 2.36, "PBEsol": 1.89, "LDA": 2.13, "HSE06": 3.26, "G₀W₀@r²SCAN": 3.6}, {"member": "n = 8 (Ga40Sc8N48)", "r²SCAN+rVV10": 2.76, "r²SCAN": 2.76, "PBEsol": 2.31, "LDA": 2.54, "HSE06": 3.61}, {"member": "n = 12 (Ga36Sc12N48)", "r²SCAN+rVV10": 2.85, "r²SCAN": 2.85, "PBEsol": 2.4, "LDA": 2.62, "HSE06": 3.68}, {"member": "n = 16 (Ga32Sc16N48)", "r²SCAN+rVV10": 2.97, "r²SCAN": 2.98, "PBEsol": 2.54, "LDA": 2.73, "HSE06": 3.8}, {"member": "n = 20 (Ga28Sc20N48)", "r²SCAN+rVV10": 3.14, "r²SCAN": 3.15, "PBEsol": 2.7, "LDA": 2.87, "HSE06": 3.94}, {"member": "n = 24 (Ga24Sc24N48)", "r²SCAN+rVV10": 3.18, "r²SCAN": 3.2, "PBEsol": 2.74, "LDA": 2.85, "HSE06": 3.98}], "agreement": {"margin": 0.03, "all methods": {"on_each_member's_sign": {"agree": 6, "disagree": 0}, "on_each_pair's_order": {"agree": 14, "disagree": 0, "too_close_to_tell": 1}}, "r²SCAN against r²SCAN+rVV10": {"on_each_member's_sign": {"agree": 6, "disagree": 0}, "on_each_pair's_order": {"agree": 15, "disagree": 0}, "mean_difference": 0.005, "mean_absolute_difference_as_percent_of_the_mean_size": 0.3, "mean_absolute_difference_in_changes_between_members_as_percent_of_their_mean_size": 3.6}, "PBEsol against r²SCAN+rVV10": {"on_each_member's_sign": {"agree": 6, "disagree": 0}, "on_each_pair's_order": {"agree": 15, "disagree": 0}, "mean_difference": -0.448, "mean_absolute_difference_as_percent_of_the_mean_size": 15.6, "mean_absolute_difference_in_changes_between_members_as_percent_of_their_mean_size": 5.5}, "LDA against r²SCAN+rVV10": {"on_each_member's_sign": {"agree": 6, "disagree": 0}, "on_each_pair's_order": {"agree": 14, "disagree": 0, "too_close_to_tell": 1}, "mean_difference": -0.255, "mean_absolute_difference_as_percent_of_the_mean_size": 8.9, "mean_absolute_difference_in_changes_between_members_as_percent_of_their_mean_size": 12.6}, "HSE06 against r²SCAN+rVV10": {"on_each_member's_sign": {"agree": 6, "disagree": 0}, "on_each_pair's_order": {"agree": 15, "disagree": 0}, "mean_difference": 0.833, "mean_absolute_difference_as_percent_of_the_mean_size": 29.0, "mean_absolute_difference_in_changes_between_members_as_percent_of_their_mean_size": 11.3}}}, {"quantity": "the barrier to uniform reversal by the layered hexagonal structure, in meV per formula unit", "methods_and_checks": ["DFT, from structures that the learned potential PET-MAD proposed. Each semilocal functional has its own relaxations, and any other method is a single point on those of r²SCAN+rVV10. A barrier is its top over the starting state, so it leaves out the larger climb from any lower structure on the way. Barriers have no measured values. The nearest checks against measurements follow, for r²SCAN+rVV10. The steepest slope of a uniform reversal's energy against its polarisation, in stress-free cells, against alloy films' coercive fields: 4.0 times as large on 9 values (mark 50%). This missed our marks. In clamped AlScN it's 6 times. Films switch by nuclei and moving walls. That slope's relative changes, against those of coercive fields: the changes are 39% off; 12 of 14 go the right way. This met our marks."], "members": [{"member": "n = 0 (Ga48N48)", "r²SCAN+rVV10": 490.2, "r²SCAN": 495.4, "PBEsol": 468.1, "LDA": 487.0, "HSE06": 489.7, "RPA@r²SCAN": 488.3}, {"member": "n = 8 (Ga40Sc8N48)", "r²SCAN+rVV10": 344.0, "r²SCAN": 353.6, "PBEsol": 322.1, "LDA": 330.9, "HSE06": 350.1}, {"member": "n = 12 (Ga36Sc12N48)", "r²SCAN+rVV10": 278.2, "r²SCAN": 289.2, "PBEsol": 257.4, "LDA": 262.0, "HSE06": 285.9}, {"member": "n = 16 (Ga32Sc16N48)", "r²SCAN+rVV10": 211.7, "r²SCAN": 223.7, "PBEsol": 192.1, "LDA": 192.3, "HSE06": 220.5}, {"member": "n = 20 (Ga28Sc20N48)", "r²SCAN+rVV10": 146.0, "r²SCAN": 158.4, "PBEsol": 127.7, "LDA": 124.1, "HSE06": 155.6}, {"member": "n = 24 (Ga24Sc24N48)", "r²SCAN+rVV10": 84.6, "r²SCAN": 97.2, "PBEsol": 69.1, "LDA": 62.3, "HSE06": 93.9}], "agreement": {"margin": 2.0, "all methods": {"on_each_member's_sign": {"agree": 6, "disagree": 0}, "on_each_pair's_order": {"agree": 15, "disagree": 0}}, "r²SCAN against r²SCAN+rVV10": {"on_each_member's_sign": {"agree": 6, "disagree": 0}, "on_each_pair's_order": {"agree": 15, "disagree": 0}, "mean_difference": 10.5, "mean_absolute_difference_as_percent_of_the_mean_size": 4.0, "mean_absolute_difference_in_changes_between_members_as_percent_of_their_mean_size": 1.7}, "PBEsol against r²SCAN+rVV10": {"on_each_member's_sign": {"agree": 6, "disagree": 0}, "on_each_pair's_order": {"agree": 15, "disagree": 0}, "mean_difference": -19.7, "mean_absolute_difference_as_percent_of_the_mean_size": 7.6, "mean_absolute_difference_in_changes_between_members_as_percent_of_their_mean_size": 1.7}, "LDA against r²SCAN+rVV10": {"on_each_member's_sign": {"agree": 6, "disagree": 0}, "on_each_pair's_order": {"agree": 15, "disagree": 0}, "mean_difference": -16.0, "mean_absolute_difference_as_percent_of_the_mean_size": 6.2, "mean_absolute_difference_in_changes_between_members_as_percent_of_their_mean_size": 4.7}, "HSE06 against r²SCAN+rVV10": {"on_each_member's_sign": {"agree": 6, "disagree": 0}, "on_each_pair's_order": {"agree": 15, "disagree": 0}, "mean_difference": 6.83, "mean_absolute_difference_as_percent_of_the_mean_size": 2.7, "mean_absolute_difference_in_changes_between_members_as_percent_of_their_mean_size": 2.3}}}, {"quantity": "the barrier on the lowest free path found, in meV per formula unit", "methods_and_checks": ["DFT, from structures that the learned potential PET-MAD proposed. Each semilocal functional has its own relaxations, and any other method is a single point on those of r²SCAN+rVV10. A barrier is its top over the starting state, so it leaves out the larger climb from any lower structure on the way. On a free path the rows of atoms needn't reverse in step, so its barrier depends on the cell's size. The main method is r²SCAN+rVV10. The other methods have only the saddle that is highest in the main one. Barriers have no measured values. The nearest checks against measurements follow, for r²SCAN+rVV10. The steepest slope of a uniform reversal's energy against its polarisation, in stress-free cells, against alloy films' coercive fields: 4.0 times as large on 9 values (mark 50%). This missed our marks. In clamped AlScN it's 6 times. Films switch by nuclei and moving walls. That slope's relative changes, against those of coercive fields: the changes are 39% off; 12 of 14 go the right way. This met our marks."], "members": [{"member": "n = 0 (Ga48N48)", "r²SCAN+rVV10": 126.2, "r²SCAN": 120.0, "PBEsol": 118.5, "LDA": 126.6, "HSE06": 116.4}, {"member": "n = 8 (Ga40Sc8N48)", "r²SCAN+rVV10": 101.3, "r²SCAN": 96.0, "PBEsol": 94.3, "LDA": 100.2, "HSE06": 92.9}, {"member": "n = 12 (Ga36Sc12N48)", "r²SCAN+rVV10": 98.5, "r²SCAN": 93.1, "PBEsol": 91.5, "LDA": 97.9, "HSE06": 89.9}, {"member": "n = 16 (Ga32Sc16N48)", "r²SCAN+rVV10": 92.0, "r²SCAN": 86.9, "PBEsol": 85.3, "LDA": 91.1, "HSE06": 83.8}, {"member": "n = 20 (Ga28Sc20N48)", "r²SCAN+rVV10": 82.4, "r²SCAN": 80.6, "PBEsol": 77.8, "LDA": 80.9, "HSE06": 79.4}, {"member": "n = 24 (Ga24Sc24N48)", "r²SCAN+rVV10": 63.6, "r²SCAN": 67.8, "PBEsol": 57.3, "LDA": 52.0, "HSE06": 69.0}], "agreement": {"margin": 2.0, "all methods": {"on_each_member's_sign": {"agree": 6, "disagree": 0}, "on_each_pair's_order": {"agree": 15, "disagree": 0}}, "r²SCAN against r²SCAN+rVV10": {"on_each_member's_sign": {"agree": 6, "disagree": 0}, "on_each_pair's_order": {"agree": 15, "disagree": 0}, "mean_difference": -3.27, "mean_absolute_difference_as_percent_of_the_mean_size": 5.0, "mean_absolute_difference_in_changes_between_members_as_percent_of_their_mean_size": 16.7}, "PBEsol against r²SCAN+rVV10": {"on_each_member's_sign": {"agree": 6, "disagree": 0}, "on_each_pair's_order": {"agree": 15, "disagree": 0}, "mean_difference": -6.55, "mean_absolute_difference_as_percent_of_the_mean_size": 7.0, "mean_absolute_difference_in_changes_between_members_as_percent_of_their_mean_size": 4.8}, "LDA against r²SCAN+rVV10": {"on_each_member's_sign": {"agree": 6, "disagree": 0}, "on_each_pair's_order": {"agree": 15, "disagree": 0}, "mean_difference": -2.55, "mean_absolute_difference_as_percent_of_the_mean_size": 2.9, "mean_absolute_difference_in_changes_between_members_as_percent_of_their_mean_size": 16.7}, "HSE06 against r²SCAN+rVV10": {"on_each_member's_sign": {"agree": 6, "disagree": 0}, "on_each_pair's_order": {"agree": 15, "disagree": 0}, "mean_difference": -5.43, "mean_absolute_difference_as_percent_of_the_mean_size": 7.7, "mean_absolute_difference_in_changes_between_members_as_percent_of_their_mean_size": 24.7}}}, {"quantity": "the polarisation that reverses by the layered hexagonal structure, in μC/cm²", "methods_and_checks": ["DFT, from structures that the learned potential PET-MAD proposed. Each semilocal functional has its own relaxations, and any other method is a single point on those of r²SCAN+rVV10. The nearest checks against measurements follow, for r²SCAN+rVV10. The polarisation, against the remanent one of AlScN, AlBN, AlYN, AlGdN, GaScN and ZnMgO films: 7% off on 15 values (mark 10%); the changes are 37% off; 6 of 6 go the right way. This met our marks."], "members": [{"member": "n = 0 (Ga48N48)", "r²SCAN+rVV10": 134.2, "r²SCAN": 133.5, "PBEsol": 133.7, "LDA": 136.6}, {"member": "n = 8 (Ga40Sc8N48)", "r²SCAN+rVV10": 125.4, "r²SCAN": 125.0, "PBEsol": 125.4, "LDA": 127.8}, {"member": "n = 12 (Ga36Sc12N48)", "r²SCAN+rVV10": 121.0, "r²SCAN": 120.7, "PBEsol": 121.0, "LDA": 123.2}, {"member": "n = 16 (Ga32Sc16N48)", "r²SCAN+rVV10": 116.4, "r²SCAN": 116.4, "PBEsol": 116.6, "LDA": 118.5}, {"member": "n = 20 (Ga28Sc20N48)", "r²SCAN+rVV10": 110.2, "r²SCAN": 110.6, "PBEsol": 110.6, "LDA": 112.0}, {"member": "n = 24 (Ga24Sc24N48)", "r²SCAN+rVV10": 103.1, "r²SCAN": 104.3, "PBEsol": 103.4, "LDA": 103.5}], "agreement": {"margin": 0.3, "all methods": {"on_each_member's_sign": {"agree": 6, "disagree": 0}, "on_each_pair's_order": {"agree": 15, "disagree": 0}}, "r²SCAN against r²SCAN+rVV10": {"on_each_member's_sign": {"agree": 6, "disagree": 0}, "on_each_pair's_order": {"agree": 15, "disagree": 0}, "mean_difference": 0.0333, "mean_absolute_difference_as_percent_of_the_mean_size": 0.4, "mean_absolute_difference_in_changes_between_members_as_percent_of_their_mean_size": 5.9}, "PBEsol against r²SCAN+rVV10": {"on_each_member's_sign": {"agree": 6, "disagree": 0}, "on_each_pair's_order": {"agree": 15, "disagree": 0}, "mean_difference": 0.0667, "mean_absolute_difference_as_percent_of_the_mean_size": 0.2, "mean_absolute_difference_in_changes_between_members_as_percent_of_their_mean_size": 2.7}, "LDA against r²SCAN+rVV10": {"on_each_member's_sign": {"agree": 6, "disagree": 0}, "on_each_pair's_order": {"agree": 15, "disagree": 0}, "mean_difference": 1.88, "mean_absolute_difference_as_percent_of_the_mean_size": 1.6, "mean_absolute_difference_in_changes_between_members_as_percent_of_their_mean_size": 5.8}}}]}